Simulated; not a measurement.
{"formula": "Mn4O7F", "space_group": "Cc", "property": "orbital make-up of the electronic states", "method": {"name": "r²SCAN+U (U = 1.7 eV on Mn), with Löwdin's projections of the states", "program": "our DFT code", "known_error": "In our tests on eleven compounds of Cr to Ni, VASP's U, which acts on other orbitals than our DFT code's, gave the d states 1 to 9 points more of the valence edge, in one made the lowest empty state another band's, and moved the d states' centre up by up to 0.4 eV and the anion's p down by up to 0.6 in the five where those were compared, while another choice of orbitals often changes a share by 10 to 60% of itself."}, "notes": ["Our DFT code projects the states on free atoms' orbitals, made orthogonal by Löwdin's method, and our own script averages over energy, so counts and shares are approximate.", "A shell's centre is the mean energy of the middle 80% of its filled states, over all its element's atoms, and its marks are the means around their 10% and 90% points. Its count includes its share of the bonds, so a formally empty shell has one too.", "What a shell has below the lowest energy that is counted, as in the 2s bands of N, O and F, is left out, so its count can be short.", "Energies are from the valence-band top, and states are counted down to −12 eV. A shell may have gaps between its marks, so its centre is a mean and needn't be a level. Weight in a distant band can pull a mark far out, and the centre too.", "The U lowers the filled states of the shell that it acts on and raises the empty ones, so these figures depend on its size.", "The shares of the highest filled and the lowest empty state are means over any states that are degenerate with them. Those within 0.3 eV can differ, since a flatter band nearby can outweigh that state.", "The rest of the states lies in shells that aren't named, such as most elements' outer s, or in no orbital, as between the atoms. Most metals' empty p shells aren't projected on, so their neighbours' counts and shares take in part of that weight.", "The remaining notes are on the crystal's structure and ground state.", "In our tests on oxides, the gap in r²SCAN with a U missed measured ones by 0.5 eV on average, and was about as often too wide as too narrow.", "r²SCAN+U can choose the wrong magnetic order, or give one to a crystal that really has none."], "caution": "The crystal's structure or ground state is in some doubt; see the notes after the results.", "values": {"filled_shells": {"Mn 3d": {"electrons_per_atom": 4.8, "centre_eV": -4.5, "lower_mark_eV": -6.8, "upper_mark_eV": -1.7}, "O 2p": {"electrons_per_atom": 4.9, "centre_eV": -3.69, "lower_mark_eV": -6.5, "upper_mark_eV": -1.2}, "F 2p": {"electrons_per_atom": 5.6, "centre_eV": -5.9, "lower_mark_eV": -7.5, "upper_mark_eV": -3.4}}, "shares_within_0.3_eV_of_the_valence_band_top_percent": {"Mn 3d": 46, "O 2p": 45, "F 2p": 4, "the rest": 5}, "shares_within_0.3_eV_of_the_conduction_band_bottom_percent": {"Mn 3d": 65, "O 2p": 24, "the rest": 10}, "shares_of_the_highest_filled_state_percent": {"O 2p": 46, "Mn 3d": 44, "F 2p": 5, "the rest": 4}, "shares_of_the_lowest_empty_state_percent": {"Mn 3d": 70, "O 2p": 19, "the rest": 12}, "other_spins_edge_below_the_valence_band_top_eV": 0.74, "other_spins_edge_above_the_conduction_band_bottom_eV": 0.42, "top_and_bottom_have_opposite_spins": false}, "structure": {"cell": {"a": 8.764, "b": 10.749, "c": 4.855, "beta": 91.23}, "sites": [["Mn", "4a", 0, 0.0667, 0], ["Mn", "4a", -0.0066, 0.4291, 0.5417], ["Mn", "4a", 0.2495, 0.3363, 0.0271], ["Mn", "4a", 0.2548, 0.1816, 0.5463], ["O", "4a", 0.1077, 0.4464, 0.2201], ["O", "4a", 0.1186, 0.0601, 0.6804], ["O", "4a", 0.1303, 0.3075, 0.7004], ["O", "4a", 0.3618, 0.1935, 0.8645], ["O", "4a", 0.3641, 0.308, 0.361], ["O", "4a", 0.3787, 0.0598, 0.3714], ["O", "4a", 0.3884, 0.4507, 0.8179], ["F", "4a", 0.1262, 0.1867, 0.2083]], "relaxed_in": "r²SCAN+U (U = 1.7 eV on Mn)", "starting_structure": "a calculated one from the Materials Project"}, "ground_state": {"method": "r²SCAN+U", "program": "our DFT code", "energy_above_hull_meV_per_atom": 51, "magnetic_order": "ferrimagnetic", "kind_of_order_is_decided_in_this_method": false}, "notes_on_the_results": {"notes": ["The remaining notes are on the crystal's structure and ground state.", "The magnetic order is undecided, since the lowest states are too close to rank with confidence.", "The electrons with a U may settle in several states, and this is the lowest that a search found in this cell."]}, "run_times": {"this_property": ["Our DFT code, r²SCAN+U single point with density of states (24 atoms, 150 k-points, 768-point k-mesh for the density of states, spin-polarised): 2.4 min on 16 vCPUs (AMD EPYC)."]}}